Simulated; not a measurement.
{"formula": "La2AuGe3", "space_group": "Imm2", "property": "Mössbauer parameters", "of": {"nucleus": "197Au"}, "method": {"name": "r²SCAN", "program": "dft", "known_error": "Those of linear gold(I) were 11 to 38% too small, and those of square-planar gold(III) up to 1.9 mm/s off, most of all where the measured one is near zero."}, "notes": ["Spin–orbit coupling is left out, which can move the gradients at and beside Au. In our tests it moved some heavy elements' by next to nothing, and Bi's in Bi₂Se₃ by over half.", "The line was fitted to shifts from −1.47 to +2.45 mm/s, so one outside that range may be further off."], "caution": "The crystal's structure or ground state is in some doubt; see the notes after the results.", "values": {"sites": {"Au": {"isomer_shift_mm_per_s": null, "quadrupole_splitting_mm_per_s": 2.05, "Vzz_1e21_V_per_m2": 19.3, "asymmetry": 0.16, "Vzz_axis": "along a"}}}, "structure": {"cell": {"a": 4.401, "b": 4.414, "c": 14.771}, "sites": [["La", "2a", 0, 0, 0], ["La", "2b", 0, 0.5, 0.2557], ["Au", "2a", 0, 0, 0.5875], ["Ge", "2a", 0, 0, 0.418], ["Ge", "2b", 0, 0.5, 0.6695], ["Ge", "2b", 0, 0.5, 0.836]], "relaxed_in": "r²SCAN", "starting_structure": "a calculated one, made by putting other elements into a structure from the Materials Project or the Crystallography Open Database and relaxing it with the learned potential PET-OMat"}, "ground_state": {"method": "r²SCAN", "program": "dft", "energy_above_hull_meV_per_atom": 11, "magnetic_order": "none"}, "notes_on_the_results": {"notes": ["The parameters are for atoms at rest. Velocities are for the γ ray of 77.3 keV. The splitting has the sign of eQVzz, for the ground level's tabulated quadrupole moment Q of +547 mb (Stone, IAEA, INDC(NDS)-0833, 2021).", "At Au the isomer shift comes out as +3.76 mm/s.", "By Löwdin's projections in the DFT code, Au's d orbitals hold 9.55 electrons, and dxy + dx²−y² − (dxz + dyz)/2 − dz² is −0.06, with z along the axis of Vzz. These counts move charge from anions to cations, so they compare only between sites with like neighbours, and to about 0.03 electron. A positive imbalance makes Vzz more positive, but uneven p orbitals, which aren't counted, often outweigh it.", "The isomer shift is against a source in Pt, from the density at the nucleus by a straight line that is fitted to the measured shifts of 12 sites. It misses those by nearly a fifth of their range, so the shift isn't given as a value.", "The remaining notes are on the crystal's structure and ground state.", "The crystal lies 11 meV per atom above another structure of this formula, one from Alexandria in space group C2/m."]}, "run_times": {"this_property": ["r²SCAN single point with electric field gradients (6 atoms, 3,087 k-points): 2.8 min on 4 vCPUs (Intel Xeon).", "r²SCAN single point with electric field gradients on a coarser k-mesh as a check (6 atoms, 1,200 k-points): 40 s on 4 vCPUs (Intel Xeon).", "r²SCAN single point (6 atoms, 720 k-points): 48 s on 4 vCPUs (AMD EPYC).", "Together these used 17 vCPU-minutes."]}}